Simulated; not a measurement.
{"formula": "KZn4(BO3)3", "space_group": "P2/c", "property": "the band gap in LAK, TASK, mTASK or HLE17, semilocal stand-ins for a hybrid", "method": {"name": "a meta-GGA made for gaps, starting from the crystal as relaxed in r²SCAN", "program": "VASP 6.6.1", "settings": {"functional": "TASK"}, "run_in": "TASK", "in_general": "Each meta-GGA is self-consistent on the ground state's structure and magnetic order, without spin–orbit coupling. Against measured gaps, our mean signed errors for s–p semiconductors and for insulators over 4.5 eV were: TASK +0.1 and −0.5 eV, mTASK +0.4 and +0.5, LAK −0.2 and −2.4, HLE17 −0.3 and −1.7, and r²SCAN −0.6 and −2.5. All were low for oxides with empty d shells, and TASK averaged −0.7 in oxides and fluorides. VASP gives the levels, and our own scripts find the band edges. Any check in GPAW calls Libxc through a wrapper of our own for LAK and HLE17, and makes some of its PAW files afresh."}, "values": {"band_gap_in_TASK_in_eV": 4.91, "excess_of_the_least_direct_gap_over_the_band_gap_in_TASK_in_eV": 0}, "structure": {"cell": {"a": 6.891, "b": 4.99, "c": 12.508, "beta": 92.81}, "sites": [["K", "2e", 0, 0.2012, 0.25], ["Zn", "4g", 0.208, 0.337, 0.5601], ["Zn", "4g", 0.4881, 0.1515, 0.1231], ["B", "2f", 0.5, 0.6557, 0.25], ["B", "4g", 0.1868, 0.1507, 0.9502], ["O", "2f", 0.5, 0.3793, 0.25], ["O", "4g", 0.039, 0.2497, 0.8882], ["O", "4g", 0.2576, 0.1091, 0.4337], ["O", "4g", 0.2742, 0.2943, 0.0347], ["O", "4g", 0.4072, 0.2066, 0.6674]], "relaxed_in": "r²SCAN", "starting_structure": "a measured one from the Crystallography Open Database"}, "notes_on_the_results": {"notes": ["Band gap in TASK, by VASP, on the structure that r²SCAN gave: 4.91 eV, direct, at Γ.", "Band gap in r²SCAN itself, by our DFT code in the ground state: 3.43 eV, indirect, from the zone-boundary point k = (0.5, 0.5, −0.5) to Γ. Here k is in the reciprocal axes of the conventional cell."]}, "run_times": {"this_calculation": ["VASP, TASK ground state and band-edge search (34 atoms, 24 k-points): 23 min on 16 vCPUs (AMD EPYC)."]}}